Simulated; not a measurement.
{"formula": "BaZr(BO3)2", "space_group": "R-3", "property": "point defect", "of": {"defect": "Zr vacancy"}, "method": {"name": "r²SCAN supercell at one k-point, searched from several starting structures in PBEsol, corrected for its size, and set against HSE06's band edges", "program": "VASP 6.6.1, with our DFT code for the band edges and the permittivity, and pydefect 0.10.1 for the correction", "known_error": "This sort of defect wasn't checked systematically, but donors' levels deeper than 0.1 eV were 0.4 eV from measured ones on average, and anion vacancies' 0.6 eV, and localised holes were up to 0.8 eV too deep; formation energies were 0.5 eV off for Schottky and Frenkel pairs, nearly all in halides, and a like calculation of neutral oxygen vacancies was 0.8 eV off."}, "notes": ["Charges from +4 to −4 were calculated, in a supercell of 60 atoms whose images lie 9.7 Å apart. There, at one mean-value k-point, away from Γ, VASP relaxed 33 defect structures with PBEsol, and then, with r²SCAN, the best at each charge that the defect held. A relaxation stops, often at its first step in the second functional, once it is predicted to gain under 4 meV more in the first or 8 meV in the second, and that gain is counted. One that runs out of steps may have up to 50 meV left. The size correction (after Kumagai and Oba) uses a static permittivity of 13.1 to 14.2 by axis.", "The remaining notes are on the crystal's structure and ground state.", "The gap in r²SCAN is typically 20 to 30% too narrow, by our tests."], "caution": "Some of these results are doubtful; see the notes after them.", "structure": {"cell": {"a": 5.182, "c": 16.957}, "sites": [["Ba", "3a", 0, 0, 0], ["Zr", "3b", 0, 0, 0.5], ["B", "6c", 0, 0, 0.2384], ["O", "18f", 0.0345, 0.4619, 0.9066]], "relaxed_in": "r²SCAN", "starting_structure": "a calculated one from the Alexandria database"}, "values": {"host_band_gap_eV": 6.05, "stable_charges": null, "transition_levels": [{"charges": "+3/+2", "above_valence_band_eV": null, "below_conduction_band_eV": null}, {"charges": "+2/+1", "above_valence_band_eV": null, "below_conduction_band_eV": null}, {"charges": "+1/0", "above_valence_band_eV": null, "below_conduction_band_eV": null}, {"charges": "0/-2", "above_valence_band_eV": 1.98, "below_conduction_band_eV": 4.07}, {"charges": "-2/-3", "above_valence_band_eV": null, "below_conduction_band_eV": null}, {"charges": "-3/-4", "above_valence_band_eV": 2.67, "below_conduction_band_eV": 3.38, "kind": "hole localised at the defect"}], "formation_energy_with_fermi_level_at_valence_band_top_eV": {"+3": 6.13, "+2": null, "+1": null, "0": 6.64, "-1": 8.97, "-2": 10.6, "-3": 12.64, "-4": 15.31}, "formation_energy_with_fermi_level_in_mid_gap_eV": 3.2, "growth_for_these_energies": {"favours_the_defect": "most", "chemical_potentials_from_elements_at_0_K_eV": {"Zr": -9.26}, "in_equilibrium_with": ["O₂ gas at 1000 K and 1 bar", "solid BaB₂O₄ from our own calculations"]}, "opposite_growth": {"chemical_potentials_from_elements_at_0_K_eV": {"Zr": -2.49}, "in_equilibrium_with": ["solid ZrO₂ from the Materials Project", "solid BaZrO₃ from the Materials Project", "solid ZrB₂ from the Materials Project"], "adds_to_formation_energy_eV": 6.76}, "unpaired_electrons": {"+3": 1, "+2": 0, "0": 0, "-2": 0, "-3": 1, "-4": 0}, "capture_of_a_carrier": {"charge_before": -3, "captures": "electron", "zero_phonon_line_eV": 3.38, "relaxation_energy_eV": 1.64, "mean_phonon_energy_meV": 83, "huang_rhys_factor": null, "classical_barrier_to_nonradiative_capture_eV": 0.47, "emission_peak_if_radiative_eV": 1.75, "emission_width_at_300_K_eV": 0.9}}, "ground_state": {"method": "r²SCAN", "program": "our DFT code", "energy_above_hull_meV_per_atom": 0, "magnetic_order": "none"}, "notes_on_the_results": {"notes": ["Aligned by the mean electrostatic potential, HSE06's valence-band top lies 0.81 eV below r²SCAN's, and its conduction-band bottom 0.36 eV above r²SCAN's, whose gap is 4.88 eV with the supercell's settings. Unless it is said below, a deep level stays put while those edges move, so its depth changes by that edge's shift.", "The level (+1/0) isn't settled: at a charge of +1, its electron might trap itself in so polar a crystal, and no distortion that would trap it was calculated. The charge of 0 may not be stable at all, since the state at a charge of +1 may lie lower. The level (0/−2) takes more than one electron at once (negative U), and there the charge −1 lies 0.36 eV higher. The level (−2/−3) isn't settled, since if the localised hole comes out too deep, it comes out too near the valence band. The crossing (−2/−4) doesn't depend on that, and lies 2.36 eV above the valence-band top. At the level (−3/−4) the hole is localised on a single O (one with 1 B and 2 Ba neighbours). Its energy is taken from the orbital that it empties, in the distorted cell with that orbital filled, since r²SCAN would spread it out, and moves with the valence-band top from r²SCAN to HSE06.", "At a charge of −4, its 6 nearest O (at first 2.09 Å away) move about 0.5 Å outwards. At a charge of −2, one O atom nearby moves 1.6 Å, and then has 1 B at 1.42 Å and 1 O at 1.48 Å, while 3 other O atoms move 0.8 to 1.1 Å. At a charge of 0, one O atom nearby moves 1.9 Å, and then has 1 B at 1.43 Å and 1 O at 1.47 Å, while 2 other O atoms move 1.4 to 1.5 Å, and 4 atoms have between them formed 2 O–O bonds of 1.47 Å. At a charge of +3, with one unpaired electron and 41% of the atoms' spin on one O, one O atom nearby moves 1.5 Å towards the site, and then has 2 O at 1.42 to 1.49 Å, while 2 other O atoms move 1.1 to 1.4 Å, and 4 atoms have between them formed 3 O–O bonds of 1.42 to 1.49 Å. At a charge of −3 the defect has the localised hole. 75% of its orbital is on one O, with 16% on another O nearby. The first O's bond to B, of 1.32 Å, lengthens by 0.04 Å, and its 2 bonds to Ba, of 2.58 to 2.81 Å, lengthen by between 0.18 and 0.92 Å. The O moves 0.76 Å relative to those neighbours.", "At a charge of −3 the defect can capture an electron from the conduction-band bottom, which frees 3.38 eV. The atoms then move, by 6.7 amu^½ Å in mass-weighted distance, and give 1.64 eV to phonons, so the emission peaks at 1.75 eV. Of that relaxation, 0.60 eV is the correction for the cell's size, mostly for the ions' polarisation beyond it. The motion and its forces are only those within the cell. By the forces that set off that motion, the phonons' mean energy is 83 meV, and so the Huang–Rhys factor is 20. That makes the band 0.87 eV wide at half its height in the cold, and 0.90 eV at 300 K. The two states' parabolas cross 0.47 eV up, which is the classical barrier to capture without light. Any error in HSE06's gap passes into these energies. Stiff modes rule the phonons' mean energy, and far softer ones the atoms' motion, so that Huang–Rhys factor can't be trusted. The electron is taken from its band's edge, though by this method it first traps itself in this crystal, by 0.72 eV, which would lower the zero-phonon line by as much. In our tests in GaN, this method's emission peaks were 0.15 to 0.9 eV too low.", "At a charge of 0 and −2 at least one starting structure didn't settle, or rearranged the whole cell, and is left out. At a charge of −2 or above, the vacancy's holes can bond the anions around it in many ways. So further starting structures brought those anions together, or moved one towards the empty site. The most promising new structures, if any, were also relaxed in r²SCAN, and count where it finds them clearly lower. A still lower one isn't ruled out.", "These further numbers aren't settled. A state at a charge of +1 isn't counted, since this method can't put a further, loosely held hole on the same footing as the trapped first one. If it is counted, then by r²SCAN's own states, at +3, +2, +1, 0, −1, −2, −3 and −4, without the trapped one, (+2/+1) lies 1.21 eV inside the valence band, and (+1/0) lies 1.08 eV above the valence-band top.", "The closed shell at a charge of +2 came out unstable beside a stable open one, from whose structure it wasn't started. So a lower form or spin of it may have been missed, and its energy and levels aren't settled. There is only a bound on the energy at a charge of +1, so the levels on either side aren't settled. By this method a hole also traps itself in the perfect crystal, by 0.74 eV, so no more than the rest of its depth binds it to the defect.", "These numbers aren't settled, and are only for information. The charges that came out stable are +3, 0, −2, −3 and −4. With the Fermi level at the valence-band top, the formation energy came out at 6.77 eV at a charge of +2 and 12.57 eV or less at +1. A bound isn't a run's energy, but that of the next charge with a weakly bound carrier added. Counted from the valence-band top, the runs put the level (+3/0) at 0.17 eV and the level (−2/−3) at 2.04 eV.", "O₂ is taken as no richer than at 1000 K and 1 bar, and all else is at 0 K. With the Fermi level less than 2.23 eV below the conduction-band bottom its energy is below zero, so it would form until it had pushed the Fermi level back.", "The size correction reaches 4.0 eV, so the energy at a charge of −4 is less sure. The charge −3 may not be stable, since its hole moves with a band edge that may lie far beyond HSE06's. Its structure at a charge of +2 isn't described here, and may differ by bonds that are broken or made. Only the nearest neighbours are listed, so longer bonds may be left out. HSE06 often makes so wide a gap too narrow, by a few tenths of an eV or, in the widest, by over 2 eV, so levels may lie further from one edge or both than is given, and one just inside the true gap may be missed. The edges' error also passes into the formation energies of charged states, and of those with a shallow or localised carrier.", "Another form of this crystal is 1 meV per atom lower, so this one may be unstable to a distortion that this supercell can't hold."]}, "run_times": {"this_property": ["Our DFT code, r²SCAN single point (10 atoms, 81 k-points): 5 s on 4 vCPUs (Intel Xeon).", "Our DFT code, HSE06 single point with band energies (10 atoms, 50 k-points, bands at 1 k-point): 13 s on 16 vCPUs (Intel Xeon).", "Our DFT code, r²SCAN single point with band energies (10 atoms, 196 k-points, bands at 4 k-points): 8 s on 4 vCPUs (Intel Xeon).", "Our DFT code, r²SCAN DFPT Γ-point phonons, permittivity and Born charges with their ground state (10 atoms, 81 k-points, further k-points of its own for the field's response): 11 s on 16 vCPUs (AMD EPYC).", "pydefect, finite-size charge corrections, 38 runs: 1 to 4 s each on 4 vCPUs, summing to 81 s.", "Its runs, timed or not, include those on the perfect crystal, and any on an element, but not those behind its hull of competing phases."]}}